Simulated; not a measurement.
{"series": "Core levels of the products of the adsorption of the hydrides of group 15 on bare Mo(110)", "what_changes": "the element", "about": "These values are gathered from the members' own records, and the series may have further members that aren't given here. A pair of members is compared in the methods that have both. The methods disagree on it if two put it in opposite orders, each by more than any stated margin, and it's otherwise too close to tell if one is within that margin. Signs are counted likewise. A percentage is null where the mean size is within the margin. Agreement between methods doesn't show that they're right.", "quantities": [{"quantity": "shift of the named atom's line from the free molecule's, in eV", "methods_and_checks": ["Plane-wave PAW DFT in VASP 6.6.1, as the difference of total energies with and without a core hole, corrected on a surface for the hole's periodic images. Each functional takes the same structure, which r²SCAN+rVV10 in our DFT code relaxed, mostly from a learned potential's proposal. Each element's binding energies are tied to one measured line, so the functionals' agreement on their size shows little, and it's their changes between members that test them. The runs have a frozen core, and on our test molecules r²SCAN's 2p shifts of Al, Si, P and S were on average 6 to 7% larger than all-electron PySCF's, by up to 0.6 eV, and some metals' were off by as large a share or more. A small shift whose initial- and final-state parts nearly cancel can be off by a larger one. A member with unlike atoms of an element gives the sort that its note names. Unless the quantity names an element, that atom can be of another element from one member to the next, as the one that binds comes first. Outside metals each face has its own zero, its vacuum level, so a change of binding energy between faces includes that of their potentials, and spectra wouldn't show it as it stands. Members can differ in their site and coverage, and their own records have the known errors."], "members": [{"member": "PH3", "note": "2p3/2 of P, bonded to 4 Mo of the surface; counted from free PH3's P bonded to 3 H; its sort is unchecked against measurements", "r²SCAN": -4.43, "RPBE": -4.5, "PBEsol": -4.07}, {"member": "AsH3", "note": "3d5/2 of As, bonded to 4 Mo of the surface; counted from free AsH3's As bonded to 3 H; its sort is unchecked against measurements", "r²SCAN": -4.24, "RPBE": -4.23, "PBEsol": -3.87}], "agreement": {"margin": 0.1, "all methods": {"on_each_member's_sign": {"agree": 2, "disagree": 0}, "on_each_pair's_order": {"agree": 1, "disagree": 0}}, "RPBE against r²SCAN": {"on_each_member's_sign": {"agree": 2, "disagree": 0}, "on_each_pair's_order": {"agree": 1, "disagree": 0}, "mean_difference": -0.03, "mean_absolute_difference_as_percent_of_the_mean_size": 0.9, "mean_absolute_difference_in_changes_between_members_as_percent_of_their_mean_size": 42.1}, "PBEsol against r²SCAN": {"on_each_member's_sign": {"agree": 2, "disagree": 0}, "on_each_pair's_order": {"agree": 1, "disagree": 0}, "mean_difference": 0.365, "mean_absolute_difference_as_percent_of_the_mean_size": 8.4, "mean_absolute_difference_in_changes_between_members_as_percent_of_their_mean_size": 5.3}}}, {"quantity": "shift from the substrate's own line, of a surface atom that the species has changed, in eV", "methods_and_checks": ["Plane-wave PAW DFT in VASP 6.6.1, as the difference of total energies with and without a core hole, corrected on a surface for the hole's periodic images. Each functional takes the same structure, which r²SCAN+rVV10 in our DFT code relaxed, mostly from a learned potential's proposal. Each element's binding energies are tied to one measured line, so the functionals' agreement on their size shows little, and it's their changes between members that test them. The runs have a frozen core, and on our test molecules r²SCAN's 2p shifts of Al, Si, P and S were on average 6 to 7% larger than all-electron PySCF's, by up to 0.6 eV, and some metals' were off by as large a share or more. A small shift whose initial- and final-state parts nearly cancel can be off by a larger one. A member with unlike atoms of an element gives the sort that its note names. Unless the quantity names an element, that atom can be of another element from one member to the next, as the one that binds comes first. Outside metals each face has its own zero, its vacuum level, so a change of binding energy between faces includes that of their potentials, and spectra wouldn't show it as it stands. Members can differ in their site and coverage, and their own records have the known errors."], "members": [{"member": "PH3", "note": "3d5/2 of surface Mo bonded to H and 10 Mo, and to P of the species; its sort is unchecked against measurements", "r²SCAN": -0.04, "RPBE": -0.07, "PBEsol": -0.09}, {"member": "AsH3", "note": "3d5/2 of surface Mo bonded to 10 Mo, and to As of the species; its sort is unchecked against measurements", "r²SCAN": -0.15, "RPBE": -0.17, "PBEsol": -0.18}], "agreement": {"margin": 0.1, "all methods": {"on_each_member's_sign": {"agree": 1, "disagree": 0, "too_close_to_tell": 1}, "on_each_pair's_order": {"agree": 0, "disagree": 0, "too_close_to_tell": 1}}, "RPBE against r²SCAN": {"on_each_member's_sign": {"agree": 1, "disagree": 0, "too_close_to_tell": 1}, "on_each_pair's_order": {"agree": 0, "disagree": 0, "too_close_to_tell": 1}, "mean_difference": -0.025, "mean_absolute_difference_as_percent_of_the_mean_size": null, "mean_absolute_difference_in_changes_between_members_as_percent_of_their_mean_size": 9.1}, "PBEsol against r²SCAN": {"on_each_member's_sign": {"agree": 1, "disagree": 0, "too_close_to_tell": 1}, "on_each_pair's_order": {"agree": 0, "disagree": 0, "too_close_to_tell": 1}, "mean_difference": -0.04, "mean_absolute_difference_as_percent_of_the_mean_size": null, "mean_absolute_difference_in_changes_between_members_as_percent_of_their_mean_size": 18.2}}}]}